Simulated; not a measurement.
{"formula": "C17H15IN2O", "space_group": "C2", "property": "point defect", "of": {"defect": "C vacancy", "site_is_one_of": [["C", "4c", 0.021, 0.0046, 0.2141], ["C", "4c", 0.0515, 0.5829, 0.6841], ["C", "4c", 0.0515, 0.1252, 0.879], ["C", "4c", 0.0528, 0.3081, 0.9432], ["C", "4c", 0.0544, 0.778, 0.7547], ["C", "4c", 0.0873, 0.749, 0.3828], ["C", "4c", 0.1203, 0.3024, 0.6509], ["C", "4c", 0.1192, 0.0579, 0.9022], ["C", "4c", 0.1208, 0.8786, 0.4824], ["C", "4c", 0.1217, 0.4249, 0.0302], ["C", "4c", 0.1217, 0.5375, 0.3834], ["C", "4c", 0.1296, 0.5, 0.7281], ["C", "4c", 0.1884, 0.18, 0.9914], ["C", "4c", 0.1897, 0.3616, 0.0544], ["C", "4c", 0.1899, 0.7938, 0.5848], ["C", "4c", 0.1902, 0.4514, 0.4867], ["C", "4c", 0.2244, 0.5797, 0.5869]]}, "method": {"name": "r²SCAN+rVV10 supercell at one k-point, searched from several starting structures in PBEsol, corrected for its size, and set against HSE06's band edges", "program": "VASP 6.6.1, with our DFT code for the band edges and the permittivity, and pydefect 0.10.1 for the correction"}, "notes": ["Only the nearest neighbours are listed, so longer bonds may be left out.", "The remaining notes are on the crystal's structure and ground state.", "In a crystal of molecules, the gap in r²SCAN+rVV10 was typically 35 to 45% narrower than by G₀W₀ in our tests."], "caution": "Some of these results are doubtful; see the notes after them.", "structure": {"cell": {"a": 23.339, "b": 5.365, "c": 15.84, "beta": 132.14}, "sites": [["C", "4c", 0.021, 0.0046, 0.2141], ["C", "4c", 0.0515, 0.5829, 0.6841], ["C", "4c", 0.0515, 0.1252, 0.879], ["C", "4c", 0.0528, 0.3081, 0.9432], ["C", "4c", 0.0544, 0.778, 0.7547], ["C", "4c", 0.0873, 0.749, 0.3828], ["C", "4c", 0.1203, 0.3024, 0.6509], ["C", "4c", 0.1192, 0.0579, 0.9022], ["C", "4c", 0.1208, 0.8786, 0.4824], ["C", "4c", 0.1217, 0.4249, 0.0302], ["C", "4c", 0.1217, 0.5375, 0.3834], ["C", "4c", 0.1296, 0.5, 0.7281], ["C", "4c", 0.1884, 0.18, 0.9914], ["C", "4c", 0.1897, 0.3616, 0.0544], ["C", "4c", 0.1899, 0.7938, 0.5848], ["C", "4c", 0.1902, 0.4514, 0.4867], ["C", "4c", 0.2244, 0.5797, 0.5869], ["H", "4c", -0.0007, 0.3536, 0.9223], ["H", "4c", 0.0158, 0.6534, 0.5968], ["H", "4c", 0.0192, 0.4223, 0.6768], ["H", "4c", 0.0917, 0.1355, 0.6474], ["H", "4c", 0.0859, 0.3736, 0.5642], ["H", "4c", 0.0933, 0.046, 0.4789], ["H", "4c", 0.0961, 0.4418, 0.3048], ["H", "4c", 0.1607, 0.6605, 0.7336], ["H", "4c", 0.1646, 0.4282, 0.8147], ["H", "4c", 0.1764, 0.2477, 0.6811], ["H", "4c", 0.2176, 0.8966, 0.6627], ["H", "4c", 0.2172, 0.2857, 0.4881], ["H", "4c", 0.2209, 0.0167, 0.3338], ["H", "4c", 0.2412, 0.1325, 0.0105], ["H", "4c", 0.2438, 0.4544, 0.1222], ["O", "4c", 0.083, 0.0415, 0.2404], ["N", "4c", 0.0156, 0.8414, 0.2777], ["N", "4c", 0.1196, 0.8779, 0.8407], ["I", "4c", 0.1242, 0.6956, 0.1283]], "relaxed_in": "r²SCAN+rVV10", "starting_structure": "a measured one from the Crystallography Open Database"}, "values": {"stable_charges": null, "transition_levels": null, "formation_energy_with_fermi_level_at_valence_band_top_eV": null, "formation_energy_with_fermi_level_in_mid_gap_eV": null}, "ground_state": {"method": "r²SCAN+rVV10", "program": "our DFT code", "energy_above_hull_meV_per_atom": 203, "magnetic_order": "none"}, "notes_on_the_results": {"notes": ["Charges from +2 to −4 were calculated, in a supercell of 144 atoms whose images lie 10.7 Å apart. There, at one mean-value k-point, away from Γ, VASP relaxed 16 defect structures with PBEsol, and then, with r²SCAN+rVV10, the best at each charge that the defect held. A relaxation stops, often at its first step in the second functional, once it is predicted to gain under 4 meV more in the first or 8 meV in the second, and that gain is counted. One that runs out of steps may have up to 50 meV left. The size correction (after Kumagai and Oba) uses a static permittivity of 3.2 to 3.4 by axis. Of the 17 sites that C has, only three were calculated.", "The band edges are HSE06's, by our DFT code, 3.9 eV apart. Aligned by the mean electrostatic potential, HSE06's valence-band top lies 0.34 eV below r²SCAN+rVV10's, and its conduction-band bottom 0.38 eV above r²SCAN+rVV10's, whose gap is 3.14 eV with the supercell's settings. These values leave out spin–orbit coupling, which narrows the ground state's gap by 0.05 eV. Unless it is said below, a deep level stays put while those edges move, so its depth changes by that edge's shift.", "The defect's levels aren't settled, since at a charge of −4 the whole cell rearranged.", "The study goes on without counting those runs of the defect, so none of the numbers below is settled. That leaves no calculated state at a charge of −4, though one there may be stable. It may lie far lower, so any formation energy below may be far too high, and any charge beyond those that were calculated is a guess. The states that are counted give no level in the gap.", "At a charge of 0, one H atom nearby moves 1.9 Å, into the empty site, and then has 1 C at 1.10 Å, while 3 other H atoms move 1.1 to 1.5 Å, and 3 atoms have between them formed 1 C–H bond of 1.10 Å and 1 C–C bond of 1.50 Å.", "Formation energy, not settled: 0.69 eV with the Fermi level in mid-gap (0.69 eV at the valence-band top and 0.69 eV at the conduction-band bottom), with a chemical potential, counted from the element at 0 K, of 0.00 eV for C, in equilibrium with elemental C, solid CH₄ from the Materials Project, solid NH₃·H₂O and solid H₂O from the Materials Project. By these energies the crystal can't form from H₂, I₂, N₂ and O₂ at 1000 K and 1 bar (−0.71 eV for H, −1.06 eV for I, −1.03 eV for N and −1.10 eV for O), so, of the growths that its competing phases allow, the one that needs the least of those gases is taken, whether or not it is the best. These energies put the crystal 203 meV per atom above its competing phases of other formulas, so it is taken as level with them, which narrows the chemical potentials' range or fixes them.", "At a charge of −4 at least one starting structure didn't settle, or rearranged the whole cell, and is left out. It didn't settle on every site, so a lower one may have been missed."], "on_the_method": {"known_error": "This sort of defect wasn't checked systematically, but donors' levels deeper than 0.1 eV were 0.4 eV from measured ones on average, and anion vacancies' 0.6 eV; formation energies were 0.5 eV off for Schottky and Frenkel pairs, nearly all in halides, and a like calculation of neutral oxygen vacancies was 0.8 eV off."}}, "run_times": {"this_property": ["Our DFT code, r²SCAN single point, 2 runs (72 atoms): 15 s (12 k-points) and 62 s (81 k-points) on 16 vCPUs (Intel Xeon).", "Our DFT code, r²SCAN single point with band energies, 3 runs (72 atoms): from 30 s (24 k-points, bands at 4 k-points) to 66 s (12 k-points, bands at 61 k-points) on 16 vCPUs, summing to 2.3 min.", "Our DFT code, HSE06 single point (72 atoms, 16 k-points): 3.8 min on 32 vCPUs (Intel Xeon).", "Our DFT code, r²SCAN DFPT Γ-point phonons, permittivity and Born charges with their ground state (72 atoms, 12 k-points, further k-points of its own for the field's response): 6.8 min on 16 vCPUs (Intel Xeon).", "pydefect, finite-size charge corrections, 17 runs: 2 to 5 s each on 4 vCPUs, summing to 46 s.", "Its runs, timed or not, include those on the perfect crystal, and any on an element, but not those behind its hull of competing phases."]}}